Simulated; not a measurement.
{"film": "amorphous sp²-bonded BN", "guest": "Li", "method": "Plane-wave PAW DFT in our DFT code, at Γ, in fixed periodic cells with one added atom of the guest. Many starts were proposed by a learned potential, and r²SCAN found every structure here, with a cutoff of 330 eV, coarse grids and a held total spin. Energies are single points at those structures, with a free spin and the program's search for lower electronic states, in r²SCAN, r²SCAN+rVV10 and PBEsol at 570 eV, and in HSE06 and DD-PBE0 at 510 eV. (The cutoffs are smooth, and the program's warnings quote their upper ends, 10% higher.) Another method may prefer another site, spin or path than r²SCAN's. DD-PBE0 is PBE0 with 1/ε∞ of exact exchange, here 0.27. A full shell with a wide gap was tested for a magnetic state only in r²SCAN. There is no spin–orbit coupling, and no thermal or zero-point term. A cell's highest filled and lowest empty Kohn–Sham levels are given where they lie at the guest, shifted for its images, which can put them outside the gap.", "cells": "The film is modelled by 5 periodic cells, with no surface, which were chosen from 12 for a low energy and a wide gap. Each was built from chosen groups, with no dangling bond, by Wooten, Winer and Weaire's bond switching on our own rough springs, at a chosen 2.1 g/cm³, so its chemistry is assumed, and a deposited film has more defects. The learned potential PET-MAD-S 1.6 then relaxed each, with or without a brief anneal, and kept whichever of 20 or more local disturbances lowered it, and r²SCAN+rVV10 relaxed it to zero stress. This record uses 3 of them.", "check_against_measurements": "We found no measured energy of solution or charge level to check these against. Ten ions' bonds in silica, two silicate glasses and As₂Se₃ were a mean of 3.7% from those in X-ray absorption, and mostly too long, which missed our mark of 3%. The measured ions have compensating charges nearby, which these lack, and six are in a glass of another composition.", "known_errors": "Cells scatter by a median 0.14 eV, and in 10 trials another seed's first search moved the stablest energy by a mean of 0.15 eV (each about 6% of a typical one), and at worst by 0.65 eV. In cells four times as large, 9 energies at charge +1 moved by a mean of 0.02 eV (about 1%), 16 at +2 by 0.10 eV (2%), and 10 at higher charges by 0.25 eV (5%), and at worst by 0.53 eV. About a tenth of charged sites have a potential that is centred away from the guest, and can be further off. VASP's r²SCAN, at the same structures, differed from 21 energies of solution by a mean of 0.04 eV (1.5%). A search twice as hard found a site over 0.1 eV lower for 16 of 81 charges, and ended that much higher for 3. Real films have rarer and deeper sites, and other defects, than a few small cells do, and their density may differ.", "film_alone": {"atoms_in_a_cell": {"B": 66, "N": 66}, "density_g_per_cm3": 2.14, "r²SCAN_permittivity_at_Γ_as_a_median_of_three_cells": {"static": 5.74, "optical": 3.69}, "gap_at_Γ_eV": {"r²SCAN": 2.53, "r²SCAN+rVV10": 2.5, "PBEsol": 1.99, "HSE06": 3.39, "DD-PBE0": 4.33}, "flaws_summed_over_these_cells": {"B with 4 bonds": 2}}, "definitions": "An energy of solution is that of moving one atom from its own crystal (bcc Li, relaxed in each semilocal method on a dense mesh), or from the vacuum, to the lowest site found in a cell. Any electrons go to or from the middle of that method's gap. A real contact sets another Fermi level, and each eV higher adds the charge × 1 eV, so a negative energy needn't mean that the metal dissolves. A charge is the whole cell's, and needn't be the guest's oxidation state. Its images are corrected by Kumagai and Oba's scheme. Charges from 0 to +1 were tried. A learned potential relaxed over 100 starts in a cell, in its voids and its bonds, and at each charge r²SCAN relaxed the lowest few and some others. In cell 3 r²SCAN also started from low sites found there for Cd. The guest replaces no atom, so a slow reaction with the film could end lower. A charge has values only if r²SCAN leaves no loose electron, hole or spin in the film in at least half of the cells, though the film's own bonds may take up or give a pair of electrons. A level under 0 or over the gap lies in a band. Two of the film's atoms count as bonded up to 0.33 Å over their covalent radii's sum, unless both are Si, Ge, B or P and they share two or more N, O or C neighbours. A bond is listed as broken or made only if their distance also changes by over 0.5 Å, and a metal's contacts with metals, Si or Ge aren't listed.", "stablest_charge_at_mid-gap": {"r²SCAN": "+1", "r²SCAN+rVV10": "+1", "PBEsol": "+1", "HSE06": "+1", "DD-PBE0": "+1"}, "its_mean_energy_of_solution_eV": {"from_its_crystal": {"r²SCAN": -1.66, "r²SCAN+rVV10": -1.71, "PBEsol": -1.7}, "from_the_free_atom": {"r²SCAN": -3.24, "r²SCAN+rVV10": -3.33, "PBEsol": -3.38, "HSE06": -3.43, "DD-PBE0": -3.46}}, "references'_moments_μB": {"the_free_atom": 1.0}, "methods_agree_on": {"the_sign_from_its_crystal": true, "the_sign_from_the_free_atom": true}, "by_charge": {"+1": {"mean_from_its_crystal_eV": {"r²SCAN": -1.66, "r²SCAN+rVV10": -1.71, "PBEsol": -1.7}, "mean_from_the_free_atom_eV": {"r²SCAN": -3.24, "r²SCAN+rVV10": -3.33, "PBEsol": -3.38, "HSE06": -3.43, "DD-PBE0": -3.46}, "r²SCAN_lowest_sites": {"cell 1": {"from_its_crystal_eV": -1.59, "charge_correction_in_that_eV": 0.29, "film's_bonds_changed": "none", "neighbours_Å": "N 2.01, N 2.10, N 2.22, N 2.38, N 2.40, B 2.51", "guest's_Bader_charge_e": 0.9, "cell's_moment_μB": 0, "atoms_within_3.6_Å_of_the_guest_xyz": "N -0.95 -0.33 1.74; N -0.09 2.04 -0.49; N -2.14 0.47 -0.35; N -0.15 -1.47 -1.87; N 0.18 -2.35 0.43; B -2.20 -0.16 0.95; B -1.58 1.87 -0.47; B -0.54 -1.84 1.62; B 1.12 -0.75 -2.12; B 0.62 1.87 -1.81; N 0.90 0.65 -2.55; B -0.23 -2.62 -0.95; B -1.09 -0.94 -2.85; B -0.56 -0.46 3.14; B -3.05 -0.04 -1.43; B 0.09 3.42 0.12; N 2.45 -1.21 -2.18; N 0.38 -1.64 3.17"}, "cell 2": {"from_its_crystal_eV": -2.0, "charge_correction_in_that_eV": 0.22, "film's_bonds_changed": {"broken": {"B–N": 2}, "made": {"B–N": 2}}, "neighbours_Å": "N 1.96, N 2.11, N 2.33, N 2.48, B 2.65", "guest's_Bader_charge_e": 0.9, "cell's_moment_μB": 0, "highest_filled_level": {"over_the_film's_valence_edge_eV": -0.3, "share_on_the_guest": 0.02}, "atoms_within_3.6_Å_of_the_guest_xyz": "N -1.47 1.19 -0.51; N 1.68 -0.50 1.17; N -0.46 0.04 2.29; B -1.93 1.34 0.77; N 0.78 -2.35 -0.22; B 0.98 -0.13 2.37; B 1.42 -2.00 1.00; B 1.11 -1.84 -1.55; N 0.20 -1.06 -2.43; B -1.08 -1.61 -2.11; B -1.24 2.30 -1.32; B -0.61 1.52 2.65; N -1.39 2.31 1.81; B -0.34 -3.27 -0.36; N 0.02 3.05 -1.32; B -1.04 -1.06 3.04; N -3.07 0.58 1.32; N -1.25 -2.87 -1.37; B 3.10 -0.56 1.36; N -2.46 -1.28 -2.23"}, "cell 3": {"from_its_crystal_eV": -1.39, "charge_correction_in_that_eV": 0.38, "film's_bonds_changed": {"broken": {"B–N": 3}, "made": {"B–N": 4}}, "neighbours_Å": "N 2.03, N 2.06, N 2.47", "guest's_Bader_charge_e": 0.92, "cell's_moment_μB": 0, "atoms_within_3.6_Å_of_the_guest_xyz": "N 0.86 -1.25 -1.34; N -1.23 -1.54 0.61; N 1.29 -1.80 1.11; B -0.10 -2.18 1.36; B 1.44 -2.12 -0.29; B 2.12 -0.65 -1.77; B -2.26 -0.99 1.56; B -1.81 -2.28 -0.63; N 1.69 2.10 -1.50; N 3.00 0.05 -0.78; B 0.04 -2.15 -2.25; B 2.79 1.46 -0.74; N -1.39 -2.12 -2.06; N -2.12 0.15 2.50; B 1.06 3.06 -0.63; N 1.34 3.01 0.84"}}}}, "charges_with_no_value": {"0": "In r²SCAN much of the spin lies in the film, away from the guest, in most or all of the cells."}, "doubts": ["Some of these results are doubtful; see the notes after them."], "notes_on_the_results": {"doubts": ["At charge +1 in cell 2, the film ends 1.93 eV lower in r²SCAN once the guest is taken out again, and that gain isn't counted.", "At charge +1 in cell 3, the film ends 0.84 eV lower in r²SCAN once the guest is taken out again, and that gain isn't counted."]}, "run_times": ["the guest's starting places, by geometry alone, 3 runs: 16 to 17 s each on 4 vCPUs (AMD EPYC).", "relaxations with a learned potential, and not DFT, 12 runs (133 atoms): 6 to 36 s each on one shared H100.", "relaxations at each charge, in r²SCAN at the searches' cutoff, in our DFT code, 3 runs (133 atoms): 663 to 1,261 s each on 8 vCPUs (AMD EPYC).", "single points in r²SCAN, then r²SCAN+rVV10, then PBEsol, with the search for lower states, in our DFT code, 6 runs (132 to 133 atoms): 33 to 81 s each on 8 vCPUs (AMD EPYC).", "single points in HSE06, then DD-PBE0, with the search for lower states, in our DFT code, 6 runs (132 to 133 atoms): 12 to 27 s each on one H200.", "relaxations of the film with the guest taken out, in r²SCAN at the searches' cutoff, in our DFT code, 5 runs (132 atoms): 50 to 155 s each on 4 vCPUs (AMD EPYC, Intel Xeon).", "relaxations at each charge, in r²SCAN at the searches' cutoff, in our DFT code, 3 runs (133 atoms): 2 to 104 s each on 4 vCPUs (AMD EPYC, AMD EPYC 9755, Intel Xeon).", "single points in r²SCAN, with the search for lower states, in our DFT code, 4 runs (132 atoms): 39 to 63 s each on 8 vCPUs (AMD EPYC, AMD EPYC 9755, Intel Xeon).", "the free atom in r²SCAN, in our DFT code (1 atoms): 29 s on 8 vCPUs (AMD EPYC).", "the free atom in r²SCAN+rVV10, in our DFT code (1 atoms): 35 s on 8 vCPUs (AMD EPYC).", "the free atom in PBEsol, in our DFT code (1 atoms): 17 s on 8 vCPUs (AMD EPYC).", "the free atom in HSE06, in our DFT code (1 atoms): 22 s on 8 vCPUs (AMD EPYC).", "the free atom in DD-PBE0, in our DFT code (1 atoms): 35 s on 8 vCPUs (AMD EPYC).", "the guest's own crystal, relaxed in r²SCAN, in our DFT code (1 atoms): 8 s on 8 vCPUs (AMD EPYC).", "the guest's own crystal, relaxed in r²SCAN+rVV10, in our DFT code (1 atoms): 10 s on 8 vCPUs (AMD EPYC).", "the guest's own crystal, relaxed in PBEsol, in our DFT code (1 atoms): 7 s on 8 vCPUs (AMD EPYC)."]}